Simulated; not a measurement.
{"formula": "BAsO4", "space_group": "I-4", "property": "point defect", "of": {"defect": "interstitial H"}, "method": {"name": "HSE06 supercell at one k-point, with the atoms held where r²SCAN left them after a search in PBEsol, and corrected for its size", "program": "VASP 6.6.1, with our DFT code for the band gap and the permittivities, and pydefect 0.10.1 for the correction"}, "notes": ["Charges from +1 to −1 were calculated, in a supercell of 78 atoms whose images lie 10.0 Å apart. There, at one mean-value k-point, away from Γ, VASP relaxed ten defect structures with PBEsol, and then, with r²SCAN, the best at each charge that the defect held. A relaxation stops, often at its first step in the second functional, once it is predicted to gain under 4 meV more in the first or 8 meV in the second, and that gain is counted. One that runs out of steps may have up to 50 meV left. The size correction (after Kumagai and Oba) uses a static permittivity of 5.1 to 6.0 by axis.", "Only its likeliest places were calculated, so a lower one may have been missed. Only the nearest neighbours are listed, so longer bonds may be left out.", "The remaining notes are on the crystal's structure and ground state.", "The gap in r²SCAN is typically 20 to 30% too narrow, by our tests."], "caution": "Some of these results are doubtful; see the notes after them.", "values": {"host_band_gap_eV": 6.86, "stable_charges": [1, -1], "further_charges_may_be_stable": true, "transition_levels": [{"charges": "+1/-1", "above_valence_band_eV": 4.38, "below_conduction_band_eV": 2.48}]}, "structure": {"cell": {"a": 4.486, "c": 6.813}, "sites": [["B", "2a", 0, 0, 0], ["As", "2c", 0, 0.5, 0.25], ["O", "8g", 0.1579, 0.2246, 0.1175]], "relaxed_in": "r²SCAN", "starting_structure": "a measured one from the Crystallography Open Database"}, "ground_state": {"method": "r²SCAN", "program": "our DFT code", "energy_above_hull_meV_per_atom": 0, "magnetic_order": "none"}, "notes_on_the_results": {"notes": ["VASP then ran HSE06 on three of the defect's structures and on the perfect cell, with the atoms held. Those are the states that were stable in r²SCAN or might become so, and the hybrid hasn't tested any other charge. The valence-band top is the perfect cell's highest level, moved by r²SCAN's step from its k-point to the true top, and the gap of 6.9 eV is HSE06's by our DFT code.", "As the Fermi level rises through the gap, the defect's charge goes from +1 to −1. (+1/−1) lies 4.38 eV above the valence-band top and 2.48 eV below the conduction-band bottom. It takes more than one electron at once, but there the charge 0 lies 0.05 eV higher, so near that a negative U isn't shown.", "Counting from the valence-band top, the study from r²SCAN's energies, in the same gap, has (+1/0) at 4.30 eV; (0/−1) at 4.35 eV.", "At a charge of +1, it has 1 O at 0.98 Å. At a charge of −1, it has 1 O at 0.99 Å, and one O atom has moved 0.8 Å towards it.", "HSE06 often makes so wide a gap too narrow, by a few tenths of an eV or, in the widest, by over 2 eV, so levels may lie further from one edge or both than is given, and one just inside the true gap may be missed.", "The remaining notes are on the crystal's structure and ground state.", "An estimate puts this formula's other structure higher. It rests on a stored DFT result in our DFT code's r²SCAN+rVV10, shifted by a fit to the scale of our DFT code's r²SCAN. Only the shift depends on a structure that a learned potential relaxed."], "on_the_method": {"known_error": "This sort of defect wasn't checked systematically, but donors' levels deeper than 0.1 eV were 0.3 eV from measured ones on average, and anion vacancies' 0.5 eV."}}, "run_times": {"this_property": ["Our DFT code, r²SCAN single point (6 atoms, 5×5×5 k-mesh): 4 s on 4 vCPUs (Intel Xeon 6975P-C).", "Our DFT code, HSE06 single point with band energies (6 atoms, 75 k-points, bands at 2 k-points): 12 s on 16 vCPUs (Intel Xeon).", "Our DFT code, r²SCAN single point with band energies (6 atoms, 7×7×7 k-mesh, bands at 4 k-points): 6 s on 4 vCPUs (Intel Xeon).", "Our DFT code, r²SCAN DFPT Γ-point phonons, permittivity and Born charges with their ground state (6 atoms, 5×5×5 k-mesh, further k-points of its own for the field's response): 17 s on 4 vCPUs (AMD EPYC).", "pydefect, finite-size charge corrections, 12 runs: 2 to 3 s each on 4 vCPUs (AMD EPYC), summing to 28 s.", "Its runs, timed or not, include those on the perfect crystal, and the semilocal search for the defect's structures."]}}